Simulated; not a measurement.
{"material": "amorphous Al₇₂Hf₂₈ oxide", "family": "amorphous high-κ oxides", "design": {"base": "Al", "second": "Hf", "second_percent": 28, "third": null, "third_percent": 0, "fourth": null, "fourth_percent": 0, "nitrogen": 0}, "nominal_atomic_percent": {"Al": 27.27, "Hf": 10.61, "O": 62.12}, "method": "One cell of this glass, which learned potentials quenched from the melt and DFT then relaxed. One cell's values scatter about the glass's. Springs kept the hot anions from pairing. So fast a quench leaves more disorder than a real glass has, and the composition may really crystallise or unmix. VASP then calculated the cells in r²SCAN+rVV10 at one k-point, without spin. A cell counts as relaxed if no force is over 0.15 eV/Å. A learned potential proposes how the ions follow a strain or a field, and directions in which it slides are pinned. That can leave one cell's modulus a fifth too high. The moduli are Voigt's averages, an upper bound. Neighbours are counted within 1.32 times the cation's usual distance to its three nearest anions, and their means are over the cations. The mean bond length averages each kind of bond's median. The formation energy is from the elements' crystals and molecules, whose runs had their own cutoff and k-meshes, with no correction. The electrons' responses are plain r²SCAN's. The spectrum is of independent electrons on a finer mesh, with the empty bands raised by HSE06's shift. Tauc's line is fitted where α is 30,000 to 200,000 per cm, and no gap is given where it ends well below the cells' lowest transitions. The index is at 633 nm, from ε∞ in a finite field, with that spectrum's dispersion.", "check_against_measurements": {"summary": "Against measurements on dense films and bulk glasses of oxides and oxynitrides, this method's mean error, and its root-mean-square error in a change, were: density 1% low and 5% (45 cases); Young's modulus 18% low and 21% (29 cases); index 1% high and 3% (34 cases); dielectric constant κ 3% low and 37% (76 cases); Tauc gap 13% low and 23% (31 cases, and 1 with no value). Over amorphous materials of all sorts, they were 1% high and 2% for 50 bond lengths, and 1% high and 13% for 53 coordination numbers. No formation energy or thermal conductivity was compared.", "properties": {"density": {"bar": "met", "least_change_taken_as_resolved": "12%"}, "Young's modulus": {"bar": "missed, with an error in a change of 21% (23% among films), against a bar of 11% and 64% for predicting no change", "least_change_taken_as_resolved": "26%"}, "refractive index": {"bar": "missed, with an error in a change of 4.1% among films, against a bar of 3.5% and 19% for predicting no change", "least_change_taken_as_resolved": "7%"}, "dielectric constant κ": {"bar": "missed, with an error in a change of 37% (45% among films), against a bar of 15% and 90% for predicting no change", "least_change_taken_as_resolved": "57%"}, "Tauc gap": {"bar": "missed, with an error in a change of 23%, against a bar of 9% and 39% for predicting no change", "least_change_taken_as_resolved": "26%"}, "mean bond length": {"bar": "missed, with an error in a change of 2.7% among films, against a bar of 2% and 22% for predicting no change", "least_change_taken_as_resolved": "4%"}, "mean coordination number": {"bar": "missed, with an error in a change of 13% (15% among films), against a bar of 10% and 69% for predicting no change", "least_change_taken_as_resolved": "17%"}}}, "atoms_in_the_cell": {"Al": 28, "Hf": 10, "O": 62}, "density_g_per_cm3": 5.445, "youngs_modulus_gpa": 180.291, "mean_coordination": 5.211, "mean_bond_length_angstrom": 1.926, "formation_energy_ev_per_atom": -3.375, "bulk_modulus_gpa": 145.64, "shear_modulus_gpa": 69.681, "failures": [], "structure_from_the_learned_potential": {"cubic_cell_side_angstrom": 10.269, "positions_angstrom": {"Al": [[2.211, 6.225, 0.663], [5.525, 0.314, 9.916], [0.853, 2.743, 0.891], [0.443, 9.484, 8.68], [1.356, 1.28, 6.475], [7.131, 4.258, 7.307], [4.16, 2.439, 3.77], [3.145, 5.139, 8.328], [4.706, 1.945, 6.626], [1.126, 8.59, 5.789], [10.205, 2.515, 8.606], [3.082, 2.09, 8.873], [8.589, 8.302, 9.9], [1.816, 9.821, 1.295], [7.594, 5.447, 0.101], [5.647, 9.187, 5.805], [8.354, 1.182, 9.853], [6.601, 1.956, 1.975], [4.479, 4.794, 5.79], [8.803, 9.918, 2.254], [4.487, 10.191, 2.91], [0.689, 7.778, 2.994], [7.653, 7.448, 2.75], [7.205, 1.375, 7.311], [5.622, 3.553, 9.661], [4.946, 8.124, 0.823], [2.699, 4.524, 2.792], [8.744, 9.902, 4.906]], "Hf": [[8.622, 6.706, 5.459], [9.983, 5.154, 2.39], [1.014, 4.52, 5.546], [8.607, 2.72, 4.51], [6.026, 7.146, 7.865], [1.211, 1.477, 3.625], [3.743, 7.438, 3.571], [10.108, 5.804, 8.394], [6.011, 5.095, 2.737], [3.366, 8.604, 8.678]], "O": [[9.343, 4.662, 4.591], [9.393, 5.22, 10.169], [4.381, 3.766, 2.628], [5.731, 0.584, 6.316], [3.904, 3.714, 9.115], [7.011, 8.105, 6.312], [9.62, 2.375, 0.067], [7.459, 3.263, 5.948], [0.787, 6.829, 1.519], [8.269, 5.726, 7.208], [7.882, 0.895, 1.368], [1.623, 4.374, 1.313], [9.469, 7.009, 3.485], [2.963, 1.841, 7.059], [5.808, 2.622, 7.836], [3.22, 0.928, 3.705], [8.23, 0.914, 5.891], [5.805, 2.077, 0.367], [0.397, 9.412, 2.341], [8.302, 8.409, 1.343], [7.112, 6.333, 4.154], [3.366, 7.562, 0.193], [4.502, 5.77, 4.364], [0.303, 3.961, 7.56], [2.888, 4.813, 6.583], [1.299, 0.064, 5.241], [3.932, 0.554, 9.146], [5.538, 1.346, 3.21], [9.374, 0.828, 3.657], [1.769, 5.792, 9.214], [2.389, 3.2, 4.021], [5.703, 7.253, 2.184], [5.254, 9.845, 1.286], [8.471, 2.194, 8.264], [5.756, 5.332, 6.838], [4.716, 3.105, 5.32], [1.356, 5.403, 3.717], [4.154, 6.546, 8.381], [10.215, 3.081, 2.65], [4.548, 8.467, 6.954], [3.125, 9.028, 2.264], [9.304, 9.937, 9.736], [7.353, 7.052, 9.493], [6.966, 0.387, 8.907], [1.708, 8.776, 7.431], [1.899, 7.875, 4.349], [4.912, 8.988, 4.212], [7.946, 5.76, 1.876], [5.918, 4.831, 0.745], [7.822, 9.106, 3.623], [9.627, 8.579, 5.636], [1.668, 1.305, 1.606], [1.581, 2.591, 9.498], [7.238, 3.32, 2.989], [9.88, 7.812, 8.762], [5.372, 8.639, 9.412], [0.428, 2.464, 5.422], [7.055, 4.39, 9.037], [0.476, 0.874, 7.886], [3.295, 6.092, 2.124], [1.754, 9.451, 9.876], [0.394, 6.324, 6.298]]}}, "structure_relaxed_by_dft": {"cubic_cell_side_angstrom": 10.251, "positions_angstrom": {"Al": [[2.226, 6.232, 0.664], [5.526, 0.314, 9.898], [0.849, 2.745, 0.896], [0.447, 9.484, 8.675], [1.347, 1.214, 6.453], [7.139, 4.23, 7.301], [4.137, 2.43, 3.774], [3.135, 5.132, 8.314], [4.694, 1.93, 6.619], [1.061, 8.387, 5.837], [10.193, 2.533, 8.583], [3.066, 2.077, 8.856], [8.57, 8.305, 9.876], [1.813, 9.812, 1.297], [7.581, 5.441, 0.103], [5.639, 9.16, 5.796], [8.343, 1.197, 9.831], [6.576, 1.959, 1.968], [4.484, 4.779, 5.783], [8.776, 9.907, 2.238], [4.478, 10.166, 2.917], [0.685, 7.779, 2.989], [7.629, 7.439, 2.74], [7.2, 1.378, 7.287], [5.609, 3.552, 9.631], [4.956, 8.115, 0.815], [2.696, 4.518, 2.785], [8.754, 9.894, 4.896]], "Hf": [[8.581, 6.677, 5.437], [9.968, 5.159, 2.359], [1.032, 4.501, 5.517], [8.6, 2.722, 4.491], [6.011, 7.122, 7.859], [1.201, 1.446, 3.631], [3.72, 7.429, 3.571], [10.098, 5.812, 8.385], [5.981, 5.085, 2.72], [3.365, 8.605, 8.664]], "O": [[9.344, 4.666, 4.615], [9.39, 5.22, 10.165], [4.365, 3.744, 2.62], [5.725, 0.575, 6.309], [3.891, 3.704, 9.088], [6.987, 8.065, 6.299], [9.593, 2.394, 0.069], [7.444, 3.263, 5.922], [0.802, 6.84, 1.512], [8.294, 5.692, 7.195], [7.852, 0.899, 1.358], [1.617, 4.375, 1.308], [9.45, 6.997, 3.474], [2.949, 1.811, 7.041], [5.804, 2.621, 7.819], [3.206, 0.912, 3.73], [8.227, 0.92, 5.875], [5.784, 2.081, 0.364], [0.39, 9.413, 2.339], [8.291, 8.394, 1.339], [7.086, 6.309, 4.138], [3.369, 7.57, 0.197], [4.482, 5.752, 4.356], [0.321, 3.981, 7.534], [2.892, 4.812, 6.571], [1.221, 10.249, 5.22], [3.934, 0.55, 9.121], [5.517, 1.346, 3.205], [9.345, 0.841, 3.631], [1.771, 5.798, 9.204], [2.376, 3.202, 4.023], [5.711, 7.249, 2.174], [5.232, 9.835, 1.285], [8.46, 2.219, 8.234], [5.763, 5.313, 6.828], [4.705, 3.092, 5.317], [1.36, 5.404, 3.702], [4.153, 6.532, 8.382], [10.192, 3.09, 2.654], [4.537, 8.438, 6.938], [3.106, 9.01, 2.277], [9.299, 9.935, 9.741], [7.355, 7.041, 9.476], [6.967, 0.395, 8.886], [1.706, 8.771, 7.429], [1.886, 7.846, 4.342], [4.912, 8.961, 4.203], [7.93, 5.746, 1.872], [5.893, 4.833, 0.732], [7.82, 9.09, 3.619], [9.558, 8.539, 5.644], [1.672, 1.312, 1.612], [1.573, 2.597, 9.482], [7.214, 3.321, 2.973], [9.861, 7.818, 8.737], [5.383, 8.63, 9.391], [0.437, 2.443, 5.417], [7.049, 4.39, 9.025], [0.468, 0.879, 7.883], [3.316, 6.073, 2.112], [1.758, 9.45, 9.864], [0.474, 6.399, 6.285]]}}, "run_times": ["melt and quench on the learned potential PET-MAD-S 1.6 (with VASP's single points, to correct its pressure), 6 runs (100 to 103 atoms): 3,039 to 7,478 s each on 4 vCPUs (AMD EPYC, Intel Xeon).", "r²SCAN+rVV10 relaxation in VASP, 6 runs (100 to 103 atoms): 182 to 415 s each on 16 vCPUs (AMD EPYC, Intel Xeon).", "r²SCAN response to a field in VASP, 4 runs (103 atoms): 553 to 1,153 s each on 16 vCPUs (AMD EPYC, Intel Xeon).", "r²SCAN+rVV10 force constants in VASP, 4 runs (103 atoms): 524 to 856 s each on 16 vCPUs (AMD EPYC, Intel Xeon).", "r²SCAN+rVV10 elastic constants in VASP, 6 runs (100 to 103 atoms): 425 to 1,101 s each on 16 vCPUs (AMD EPYC, Intel Xeon).", "HSE06 levels in VASP, 4 runs (103 atoms): 104 to 202 s each on 16 vCPUs (AMD EPYC, Intel Xeon).", "r²SCAN optical spectrum in VASP, 4 runs (103 atoms): 601 to 761 s each on 16 vCPUs (AMD EPYC)."]}